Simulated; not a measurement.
{"formula": "Zr2Cr4Fe3C3", "space_group": "C2/c", "property": "Bader charges", "method": {"name": "r²SCAN, with Bader's analysis of the density", "program": "our DFT code", "known_error": "In our tests on over 100 crystals, our DFT code's and VASP's mean charges of an element differed by 0.01 e in the median, and by about 0.3 e at most, in perchlorates, where our DFT code's match a calculation with all the electrons."}, "notes": ["A Bader charge is not an oxidation state: in a salt it's usually smaller, and in an alloy it also counts how the atoms share the space.", "Our own script averages the atoms' charges, and gives any maximum of the density on a bond between two like atoms of a non-metal or metalloid to those atoms.", "Electrons between the atoms, as in an electride, count as an atom's unless the density has a maximum there.", "The remaining notes are on the crystal's structure and ground state.", "r²SCAN puts the magnetic metals Cr, Fe and Co too low in energy beside many of their compounds, so one that has been made can seem unstable, most of all where that element is among its competing phases.", "r²SCAN can give a metal moments that are too large, or that the real one lacks, and can choose the wrong order."], "values": {"mean_charges_e": {"Zr": 1.71, "Cr": 0.78, "Fe": -0.54, "C": -1.64}, "mean_basin_volumes_Å3": {"Zr": 12.9, "Cr": 10.1, "Fe": 15.3, "C": 10.3}}, "structure": {"cell": {"a": 8.824, "b": 5.098, "c": 13.064, "beta": 103.31}, "sites": [["Zr", "8f", 0.0404, 0.0814, 0.8797], ["Cr", "8f", 0.1092, 0.4068, 0.0781], ["Cr", "8f", 0.2287, 0.42, 0.4218], ["Fe", "4e", 0, 0.4215, 0.25], ["Fe", "8f", 0.2478, 0.1622, 0.2507], ["C", "4c", 0.25, 0.25, 0], ["C", "8f", 0.0869, 0.2606, 0.5]], "relaxed_in": "r²SCAN", "starting_structure": "a calculated one from the Open Quantum Materials Database"}, "ground_state": {"method": "r²SCAN", "program": "our DFT code", "energy_above_hull_meV_per_atom": 141, "magnetic_order": "ferromagnetic"}, "run_times": {"this_property": ["Our DFT code, r²SCAN single point with Bader charges (24 atoms, 336 k-points, spin-polarised): 6.7 min on 16 vCPUs (Intel Xeon)."]}}